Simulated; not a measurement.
{"material": "Al₀.₅Ga₀.₅N/GaN on GaN(10−10)", "family": "junctions of wurtzite nitrides and oxides", "design": {"substrate": "GaN", "face": "10-10", "first": "Al0.5Ga0.5N", "second": "GaN"}, "junction": "Al₀.₅Ga₀.₅N/GaN on GaN(10−10)", "substrate": "GaN", "face": "10-10", "method": "VASP. Each layer is strained to the substrate's lattice and relaxed in r²SCAN+rVV10. Its band edges are HSE06's, plus the shift that spin–orbit coupling gives the valence edge in r²SCAN. A superlattice of the two, relaxed in r²SCAN, lines them up. An alloy's conduction edge is the centre of its lowest unfolded valley.", "check_against_measurements": {"summary": "Against ten measured wurtzite junctions, all with GaN or ZnO as one side, changes in the barrier for holes were worse than predicting none. That comes from ScAlN on GaN, which missed a second-hand value (Jin et al., 2020, as quoted by Lonergan et al., 2026) by 0.79 eV. Our DFT code gives the same barrier within 0.01, and the cause is unchecked. Scandium was left out of these rules after that was seen. The other nine missed by 0.07 on average, where their measured barriers average only 0.11 and none is over 0.25, so they miss the bar too. Of four barriers for electrons, two came out at about half the measured value, and one at over twice it. Larger barriers are unchecked, and the gaps weren't scored.", "properties": {"barrier for electrons": {"bar": "missed, with only four measured junctions against the six needed, which were 0.18 eV off on barriers that average 0.33", "least_change_taken_as_resolved": "0.35 eV"}, "barrier for holes": {"bar": "missed, with an error in a change of 0.25 eV, or 0.09 without one junction with scandium, where predicting no change has 0.17 and the bar is half of that", "least_change_taken_as_resolved": "0.35 eV"}}, "failed": {"barrier for holes, counting one junction with scandium, which was then left out of the family": "an error in a change of 0.25 eV, against a bar of 0.09 and 0.17 for predicting no change"}}, "limits": "The atoms are at rest and the interfaces abrupt. Each layer is taken as coherent and uniform, whether or not it could be grown so. This method's gaps are mostly too small, by up to about 0.3 eV in cubic III–V compounds, 0.5 in cubic II–VI ones and 0.9 in ZnO, so it can close a narrow gap that is really open. An alloy's small cell can split its top valence bands without any strain, which lifts its valence edge. The small cell also mixes the valleys, so the conduction edge can lie 0.3 eV above the cell's lowest level, and is then uncertain by about 0.1.", "definition": "A barrier is the step in energy that a carrier meets in passing from the first layer into the second, as the mean of the superlattice's two interfaces. For electrons it is the second layer's conduction edge less the first's, and for holes the first layer's valence edge less the second's.", "barriers_eV": {"HSE06": {"electrons": -0.504, "holes": -0.25}, "HSE06 with spin–orbit coupling": {"electrons": -0.504, "holes": -0.253}}, "alignment_as_calculated": "of type I, with both carriers in the second layer, though its smaller barrier is near enough to zero for the method's error to change the type", "first_layer": {"material": "Al0.5Ga0.5N", "cell": "one special quasirandom structure of 32 atoms", "unstrained_a_by_Vegards_law_A": 3.142, "mean_strain_in_plane_percent": 1.67, "strain_along_growth_axis_percent": -1.0, "mean_tensile_stress_in_plane_GPa": 6.6, "mean_bond_lengths_A": {"Al–N": 1.907, "Ga–N": 1.958}, "band_gap_eV": {"HSE06": 3.978, "HSE06 with spin–orbit coupling": 3.979}, "HSE06_valleys_above_conduction_edge_eV": {"Γ": [0.0], "U": [1.57, 1.51, 1.58], "K": [2.07], "M": [2.59, 2.33, 2.63]}, "r2SCAN_splitting_of_top_two_valence_bands_by_strain_and_the_cells_low_symmetry_eV": 0.151, "structure_before_relaxing": {"cell_A": [[10.362, 0.0, 0.0], [0.0, 6.364, 0.0], [0.0, -3.182, 5.388]], "symbols": ["Al", "N", "Al", "N", "Al", "N", "Al", "N", "Al", "N", "Ga", "N", "Ga", "N", "Al", "N", "Ga", "N", "Ga", "N", "Ga", "N", "Ga", "N", "Al", "N", "Ga", "N", "Ga", "N", "Al", "N"], "positions_A": [[1.295, 0.0, 1.796], [3.238, 0.0, 1.796], [3.886, 1.591, 0.898], [0.648, 1.591, 0.898], [1.295, -1.591, 4.49], [3.238, -1.591, 4.49], [3.886, 0.0, 3.592], [0.648, 0.0, 3.592], [1.295, 3.182, 1.796], [3.238, 3.182, 1.796], [3.886, 4.773, 0.898], [0.648, 4.773, 0.898], [1.295, 1.591, 4.49], [3.238, 1.591, 4.49], [3.886, 3.182, 3.592], [0.648, 3.182, 3.592], [6.476, 0.0, 1.796], [8.419, 0.0, 1.796], [9.067, 1.591, 0.898], [5.829, 1.591, 0.898], [6.476, -1.591, 4.49], [8.419, -1.591, 4.49], [9.067, 0.0, 3.592], [5.829, 0.0, 3.592], [6.476, 3.182, 1.796], [8.419, 3.182, 1.796], [9.067, 4.773, 0.898], [5.829, 4.773, 0.898], [6.476, 1.591, 4.49], [8.419, 1.591, 4.49], [9.067, 3.182, 3.592], [5.829, 3.182, 3.592]]}, "structure_after_relaxing": {"cell_A": [[10.362, 0.0, 0.0], [0.0, 6.364, 0.0], [0.0, -3.182, 5.388]], "symbols": ["Al", "N", "Al", "N", "Al", "N", "Al", "N", "Al", "N", "Ga", "N", "Ga", "N", "Al", "N", "Ga", "N", "Ga", "N", "Ga", "N", "Ga", "N", "Al", "N", "Ga", "N", "Ga", "N", "Al", "N"], "positions_A": [[1.313, 0.003, 1.792], [3.227, 0.034, 1.802], [3.855, 1.595, 0.901], [0.716, 1.592, 0.909], [1.31, -1.598, 4.485], [3.239, -1.596, 4.477], [3.856, -0.006, 3.593], [0.702, -0.037, 3.584], [1.303, 3.18, 1.8], [3.213, 3.147, 1.808], [3.878, 4.768, 0.909], [0.698, 4.772, 0.949], [1.306, 1.599, 4.48], [3.277, 1.596, 4.44], [3.87, 3.188, 3.589], [0.634, 3.221, 3.58], [6.456, 0.01, 1.793], [8.42, 0.004, 1.786], [9.09, 1.596, 0.904], [5.778, 1.63, 0.928], [6.456, -1.592, 4.487], [8.434, -1.626, 4.462], [9.091, -0.005, 3.598], [5.766, -0.001, 3.604], [6.46, 3.174, 1.8], [8.384, 3.176, 1.824], [9.076, 4.766, 0.909], [5.849, 4.737, 0.93], [6.466, 1.594, 4.477], [8.45, 1.624, 4.456], [9.074, 3.186, 3.586], [5.783, 3.185, 3.563]]}}, "second_layer": {"material": "GaN", "cell": "four atoms", "unstrained_a_by_Vegards_law_A": 3.182, "mean_strain_in_plane_percent": 0.0, "strain_along_growth_axis_percent": -0.0, "mean_tensile_stress_in_plane_GPa": 0.0, "mean_bond_lengths_A": {"Ga–N": 1.947}, "band_gap_eV": {"HSE06": 3.224, "HSE06 with spin–orbit coupling": 3.222}, "HSE06_valleys_above_conduction_edge_eV": {"Γ": [-0.0], "U": [2.18, 2.18, 2.18], "K": [3.11], "M": [3.15, 3.15, 3.15]}, "r2SCAN_splitting_of_top_two_valence_bands_eV": 0.004, "structure_before_relaxing": {"cell_A": [[5.181, 0.0, 0.0], [0.0, 3.182, 0.0], [0.0, -1.591, 2.756]], "symbols": ["Ga", "N", "Ga", "N"], "positions_A": [[1.295, 0.0, 1.837], [3.238, 0.0, 1.837], [3.886, 1.591, 0.919], [0.648, 1.591, 0.919]]}, "structure_after_relaxing": {"cell_A": [[5.181, 0.0, 0.0], [0.0, 3.182, 0.0], [0.0, -1.591, 2.756]], "symbols": ["Ga", "N", "Ga", "N"], "positions_A": [[1.291, 0.0, 1.837], [3.243, 0.0, 1.837], [3.881, 1.591, 0.919], [0.652, 1.591, 0.919]]}}, "superlattice_before_relaxing": {"cell_A": [[10.362, 0.0, 0.0], [0.0, 6.364, 0.0], [0.0, 0.0, 21.798]], "symbols": ["Al", "N", "Al", "N", "Al", "N", "Al", "N", "Al", "N", "Ga", "N", "Ga", "N", "Al", "N", "Ga", "N", "Ga", "N", "Ga", "N", "Ga", "N", "Al", "N", "Ga", "N", "Ga", "N", "Al", "N", "Al", "N", "Al", "N", "Al", "N", "Al", "N", "Al", "N", "Ga", "N", "Ga", "N", "Al", "N", "Ga", "N", "Ga", "N", "Ga", "N", "Ga", "N", "Al", "N", "Ga", "N", "Ga", "N", "Al", "N", "Ga", "N", "Ga", "N", "Ga", "N", "Ga", "N", "Ga", "N", "Ga", "N", "Ga", "N", "Ga", "N", "Ga", "N", "Ga", "N", "Ga", "N", "Ga", "N", "Ga", "N", "Ga", "N", "Ga", "N", "Ga", "N", "Ga", "N", "Ga", "N", "Ga", "N", "Ga", "N", "Ga", "N", "Ga", "N", "Ga", "N", "Ga", "N", "Ga", "N", "Ga", "N", "Ga", "N", "Ga", "N", "Ga", "N", "Ga", "N", "Ga", "N", "Ga", "N"], "positions_A": [[1.313, 0.003, 1.792], [3.227, 0.034, 1.802], [3.855, 1.595, 0.901], [0.716, 1.592, 0.909], [1.31, 4.766, 4.485], [3.239, 4.768, 4.477], [3.856, 6.358, 3.593], [0.702, 6.327, 3.584], [1.303, 3.18, 1.8], [3.213, 3.147, 1.808], [3.878, 4.768, 0.909], [0.698, 4.772, 0.949], [1.306, 1.599, 4.48], [3.277, 1.596, 4.44], [3.87, 3.188, 3.589], [0.634, 3.221, 3.58], [6.456, 0.01, 1.793], [8.42, 0.004, 1.786], [9.09, 1.596, 0.904], [5.778, 1.63, 0.928], [6.456, 4.772, 4.487], [8.434, 4.738, 4.462], [9.091, 6.359, 3.598], [5.766, 6.363, 3.604], [6.46, 3.174, 1.8], [8.384, 3.176, 1.824], [9.076, 4.766, 0.909], [5.849, 4.737, 0.93], [6.466, 1.594, 4.477], [8.45, 1.624, 4.456], [9.074, 3.186, 3.586], [5.783, 3.185, 3.563], [1.313, 3.185, 7.18], [3.227, 3.216, 7.189], [3.855, 4.777, 6.288], [0.716, 4.774, 6.296], [1.31, 1.584, 9.872], [3.239, 1.586, 9.865], [3.856, 3.176, 8.98], [0.702, 3.145, 8.972], [1.303, 6.362, 7.187], [3.213, 6.329, 7.196], [3.878, 1.586, 6.297], [0.698, 1.59, 6.337], [1.306, 4.781, 9.867], [3.277, 4.778, 9.827], [3.87, 0.006, 8.976], [0.634, 0.039, 8.967], [6.456, 3.192, 7.181], [8.42, 3.186, 7.173], [9.09, 4.778, 6.292], [5.778, 4.812, 6.315], [6.456, 1.59, 9.874], [8.434, 1.556, 9.849], [9.091, 3.177, 8.986], [5.766, 3.181, 8.992], [6.46, 6.356, 7.187], [8.384, 6.358, 7.212], [9.076, 1.584, 6.296], [5.849, 1.555, 6.318], [6.466, 4.776, 9.865], [8.45, 4.806, 9.844], [9.074, 0.004, 8.974], [5.783, 0.003, 8.951], [1.291, 0.0, 12.612], [3.243, -0.0, 12.612], [3.881, 1.591, 11.694], [0.652, 1.591, 11.694], [1.291, 4.773, 15.368], [3.243, 4.773, 15.368], [3.881, 6.364, 14.45], [0.652, 0.0, 14.45], [1.291, 3.182, 18.124], [3.243, 3.182, 18.124], [3.881, 4.773, 17.205], [0.652, 4.773, 17.205], [1.291, 1.591, 20.879], [3.243, 1.591, 20.879], [3.881, 3.182, 19.961], [0.652, 3.182, 19.961], [1.291, 3.182, 12.612], [3.243, 3.182, 12.612], [3.881, 4.773, 11.694], [0.652, 4.773, 11.694], [1.291, 1.591, 15.368], [3.243, 1.591, 15.368], [3.881, 3.182, 14.45], [0.652, 3.182, 14.45], [1.291, 0.0, 18.124], [3.243, -0.0, 18.124], [3.881, 1.591, 17.205], [0.652, 1.591, 17.205], [1.291, 4.773, 20.879], [3.243, 4.773, 20.879], [3.881, 6.364, 19.961], [0.652, -0.0, 19.961], [6.472, 0.0, 12.612], [8.424, -0.0, 12.612], [9.062, 1.591, 11.694], [5.833, 1.591, 11.694], [6.472, 4.773, 15.368], [8.424, 4.773, 15.368], [9.062, 6.364, 14.45], [5.833, 0.0, 14.45], [6.472, 3.182, 18.124], [8.424, 3.182, 18.124], [9.062, 4.773, 17.205], [5.833, 4.773, 17.205], [6.472, 1.591, 20.879], [8.424, 1.591, 20.879], [9.062, 3.182, 19.961], [5.833, 3.182, 19.961], [6.472, 3.182, 12.612], [8.424, 3.182, 12.612], [9.062, 4.773, 11.694], [5.833, 4.773, 11.694], [6.472, 1.591, 15.368], [8.424, 1.591, 15.368], [9.062, 3.182, 14.45], [5.833, 3.182, 14.45], [6.472, 0.0, 18.124], [8.424, -0.0, 18.124], [9.062, 1.591, 17.205], [5.833, 1.591, 17.205], [6.472, 4.773, 20.879], [8.424, 4.773, 20.879], [9.062, 6.364, 19.961], [5.833, -0.0, 19.961]]}, "superlattice_after_relaxing": {"cell_A": [[10.362, 0.0, 0.0], [0.0, 6.364, 0.0], [0.0, 0.0, 21.798]], "symbols": ["Al", "N", "Al", "N", "Al", "N", "Al", "N", "Al", "N", "Ga", "N", "Ga", "N", "Al", "N", "Ga", "N", "Ga", "N", "Ga", "N", "Ga", "N", "Al", "N", "Ga", "N", "Ga", "N", "Al", "N", "Al", "N", "Al", "N", "Al", "N", "Al", "N", "Al", "N", "Ga", "N", "Ga", "N", "Al", "N", "Ga", "N", "Ga", "N", "Ga", "N", "Ga", "N", "Al", "N", "Ga", "N", "Ga", "N", "Al", "N", "Ga", "N", "Ga", "N", "Ga", "N", "Ga", "N", "Ga", "N", "Ga", "N", "Ga", "N", "Ga", "N", "Ga", "N", "Ga", "N", "Ga", "N", "Ga", "N", "Ga", "N", "Ga", "N", "Ga", "N", "Ga", "N", "Ga", "N", "Ga", "N", "Ga", "N", "Ga", "N", "Ga", "N", "Ga", "N", "Ga", "N", "Ga", "N", "Ga", "N", "Ga", "N", "Ga", "N", "Ga", "N", "Ga", "N", "Ga", "N", "Ga", "N", "Ga", "N"], "positions_A": [[1.306, -0.001, 1.798], [3.222, 0.036, 1.805], [3.864, 1.598, 0.919], [0.685, 1.594, 0.96], [1.304, 4.766, 4.489], [3.233, 4.768, 4.477], [3.85, 6.358, 3.595], [0.695, 6.323, 3.588], [1.296, 3.185, 1.81], [3.206, 3.147, 1.814], [3.871, 4.768, 0.915], [0.692, 4.772, 0.949], [1.299, 1.598, 4.48], [3.271, 1.595, 4.44], [3.863, 3.188, 3.592], [0.627, 3.225, 3.587], [6.449, 0.005, 1.784], [8.411, 0.001, 1.777], [9.073, 1.603, 0.906], [5.781, 1.634, 0.919], [6.45, 4.771, 4.486], [8.428, 4.739, 4.463], [9.083, 6.359, 3.593], [5.76, 6.362, 3.599], [6.454, 3.177, 1.797], [8.373, 3.181, 1.83], [9.072, 4.762, 0.904], [5.839, 4.732, 0.914], [6.461, 1.594, 4.475], [8.445, 1.625, 4.456], [9.068, 3.188, 3.588], [5.775, 3.185, 3.561], [1.307, 3.185, 7.177], [3.223, 3.219, 7.186], [3.851, 4.777, 6.285], [0.709, 4.773, 6.296], [1.297, 1.581, 9.855], [3.216, 1.584, 9.819], [3.851, 3.18, 8.976], [0.694, 3.146, 8.965], [1.297, 6.36, 7.183], [3.207, 6.325, 7.19], [3.873, 1.586, 6.297], [0.693, 1.59, 6.337], [1.301, 4.781, 9.861], [3.273, 4.778, 9.833], [3.864, -0.0, 8.967], [0.626, 0.035, 8.959], [6.449, 3.191, 7.187], [8.414, 3.187, 7.18], [9.083, 4.778, 6.293], [5.773, 4.811, 6.316], [6.464, 1.582, 9.87], [8.433, 1.551, 9.856], [9.085, 3.179, 8.996], [5.76, 3.18, 9.004], [6.454, 6.355, 7.187], [8.377, 6.357, 7.215], [9.07, 1.584, 6.299], [5.844, 1.554, 6.318], [6.462, 4.78, 9.871], [8.44, 4.811, 9.856], [9.069, 0.002, 8.976], [5.775, 0.001, 8.948], [1.296, 0.005, 12.605], [3.248, 0.001, 12.608], [3.877, 1.589, 11.673], [0.68, 1.589, 11.644], [1.297, 4.772, 15.362], [3.249, 4.772, 15.367], [3.886, 6.365, 14.446], [0.659, 0.003, 14.445], [1.297, 3.181, 18.126], [3.248, 3.18, 18.127], [3.885, 4.774, 17.209], [0.66, 4.774, 17.204], [1.306, 1.593, 20.897], [3.266, 1.593, 20.924], [3.886, 3.177, 19.965], [0.661, 3.179, 19.967], [1.297, 3.176, 12.6], [3.249, 3.18, 12.604], [3.887, 4.774, 11.688], [0.659, 4.773, 11.695], [1.297, 1.591, 15.367], [3.249, 1.591, 15.366], [3.887, 3.181, 14.444], [0.659, 3.179, 14.441], [1.297, 0.001, 18.128], [3.249, 0.003, 18.13], [3.887, 1.591, 17.204], [0.659, 1.591, 17.205], [1.295, 4.773, 20.885], [3.248, 4.773, 20.873], [3.886, 6.371, 19.97], [0.661, 0.005, 19.97], [6.478, 0.002, 12.624], [8.433, 0.003, 12.621], [9.078, 1.585, 11.694], [5.833, 1.587, 11.705], [6.476, 4.773, 15.371], [8.43, 4.772, 15.367], [9.069, 6.365, 14.454], [5.838, 0.0, 14.457], [6.477, 3.182, 18.119], [8.43, 3.182, 18.117], [9.069, 4.773, 17.203], [5.838, 4.775, 17.207], [6.466, 1.597, 20.885], [8.426, 1.595, 20.873], [9.068, 3.18, 19.951], [5.839, 3.182, 19.951], [6.477, 3.179, 12.616], [8.433, 3.178, 12.607], [9.066, 4.778, 11.7], [5.842, 4.776, 11.711], [6.477, 1.591, 15.371], [8.429, 1.592, 15.368], [9.068, 3.181, 14.447], [5.84, 3.182, 14.453], [6.477, 0.001, 18.126], [8.431, 0.001, 18.121], [9.069, 1.591, 17.202], [5.838, 1.59, 17.206], [6.476, 4.768, 20.874], [8.434, 4.77, 20.867], [9.068, 6.367, 19.959], [5.841, 0.002, 19.965]]}, "run_times": ["r²SCAN+rVV10 relaxation of a strained layer in VASP, 2 runs (4 to 32 atoms): 87 to 1,000 s each on 16 vCPUs (Intel Xeon).", "r²SCAN and HSE06 levels of a strained layer in VASP, 2 runs (4 to 32 atoms): 257 to 2,034 s each on 16 vCPUs (AMD EPYC).", "r²SCAN levels of a strained layer, without and with spin–orbit coupling, in VASP, 2 runs (4 to 32 atoms): 47 to 621 s each on 16 vCPUs (AMD EPYC, Intel Xeon).", "r²SCAN relaxation of the superlattice in VASP (128 atoms): 1,383 s on 60 vCPUs (AMD EPYC)."]}